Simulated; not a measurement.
{"formula": "CuCo3S8", "space_group": "R-3", "property": "magnetic ground state among collinear orders", "method": {"name": "r²SCAN", "program": "dft", "known_error": "On metals of V to Ni other than oxides and halides in our tests, it told rightly whether a magnet has a net moment or is an antiferromagnet in 82 of 96, made strong magnets' net moments 14% too large on average, and gave moments to 13 of 22 that have no magnetic order. Its competing phases and elements may have used any of our builds. Put on one zero, their energies agreed within 0.13 meV per atom in nine of ten, but about one magnetic run in fifty ended in another state."}, "notes": ["The moments are spins alone, and a site's is that within a sphere whose radius is about 0.4 of its atom's shortest bond.", "A label such as S2 counts that element's sites, in the structure's order.", "The polarisation is averaged over about 0.1 eV.", "In our tests r²SCAN made most magnetic metals' net moments too large, a few by over half. A weak moment can be several times too large, and even a large one may not be real.", "Without a U, r²SCAN can turn an insulating sulfide or selenide with moments into a metal, as r²SCAN did GaV₄S₈ in our tests, though most such metals had no gap in HSE06 either."], "caution": "Some of these results are doubtful; see the notes after them.", "structure": {"cell": {"a": 7.911, "c": 9.626}, "sites": [["Cu", "3a", 0, 0, 0], ["Co", "9e", 0.5, 0, 0], ["S", "6c", 0, 0, 0.3903], ["S", "18f", 0.0215, 0.2691, 0.8649]], "relaxed_in": "r²SCAN", "starting_structure": "a calculated one from the Open Quantum Materials Database"}, "values": {"magnetic_order": "ferromagnetic", "kind_of_order_is_decided_in_this_method": true, "net_moment_μB_per_formula_unit": 2.0, "magnetisation_T": 0.13, "site_moments_μB": {"Cu": -0.21, "Co": 0.9, "S2": -0.05}, "spin_polarisation_at_fermi_level_percent": 78, "whole_band_gap_of_the_insulating_spin_eV": 1.02, "list_of_orders": [{"order": "parallel spins", "energy_meV_per_magnetic_atom": 0}, {"order": "spins opposed in 1/3 of the Co–Co pairs at 3.94 Å and 1/3 at 5.58 Å", "energy_meV_per_magnetic_atom": 30}, {"order": "spins opposed in half of the Co–Co pairs at 3.94 Å and half at 5.58 Å", "energy_meV_per_magnetic_atom": 39}, {"order": "spins opposed in 2/3 of the Co–Co pairs at 3.94 Å and none at 5.58 Å", "energy_meV_per_magnetic_atom": 43}, {"order": "spins opposed in all of the Co–Co pairs at 3.94 Å and all at 5.58 Å", "energy_meV_per_magnetic_atom": 82}]}, "ground_state": {"method": "r²SCAN", "program": "dft", "energy_above_hull_meV_per_atom": 34}, "notes_on_the_results": {"notes": ["By their coarse meshes of k-points, the list's energies can be several meV off.", "This is the lowest state found from 14 collinear starts. The list's distances and energies, per Co, are from rougher runs with fewer k-points, on the structure relaxed from parallel spins. With the two compared states relaxed and with the full k-points, the best other state lies 24 meV per Co higher. The list leaves out further states, from +55 up.", "It is a half-metal, with its gap in the minority spin. The polarisation's average reaches an edge of that gap, so the polarisation isn't a half-metal's 100% in the other spin, and the crystal may only be near one."]}}